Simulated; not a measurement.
{"formula": "RuSb2", "space_group": "Pnnm", "property": "relaxed structure and ground state", "method": {"name": "r²SCAN", "program": "VASP 6.6.1", "in_general": "The crystal is relaxed with density functional theory in VASP, a plane-wave PAW code, using r²SCAN, a meta-GGA functional, with spin. DFT starts from a learned potential's guess (PET-MAD or PET-OMat) where that lies near the starting structure, and from the starting structure too where the guess goes far. A few collinear magnetic orders are tried wherever a moment survives, and the relaxation keeps the starting symmetry unless such an order lowers it. All this is at 0 K, for perfectly ordered crystals, without zero-point energy, spin–orbit coupling, a Hubbard U or long-range dispersion forces. VASP gives the energies, forces and stresses, and our own optimiser moves the atoms and the cell, with the stress corrected for the finite cutoff."}, "structure": {"cell": {"a": 5.982, "b": 6.716, "c": 3.217}, "sites": [["Ru", "2a", 0, 0, 0], ["Sb", "4g", 0.1827, 0.3588, 0]], "relaxed_in": "r²SCAN", "starting_structure": "a measured one from the Crystallography Open Database", "before_relaxation": {"space_group": "Pnnm", "cell": {"a": 5.951, "b": 6.674, "c": 3.179}, "sites": [["Ru", "2a", 0, 0, 0], ["Sb", "4g", 0.1812, 0.359, 0]]}}, "values": {"volume_Å3_per_atom": 21.54, "density_g_per_cm3": 8.86, "formation_energy_eV_per_atom": -0.28, "cohesive_energy_eV_per_atom": 4.06, "band_gap_eV": 0.15, "least_direct_gap_eV": 0.6, "magnetic_order": "none"}, "measured": ["Measured at an unlisted temperature: a = 5.951 Å, b = 6.674 Å and c = 3.179 Å (Acta Chemica Scandinavica A 31, 253, 1977; COD 9009915). The relaxed volume is 2.4% larger. In the measured cell, the relaxed fractional coordinates put every atom within 0.01 Å of its measured place."], "notes_on_the_results": {"notes": ["Relaxed RuSb₂: space group Pnnm, 6 atoms in the primitive cell, 21.54 Å³ per atom, 8.86 g/cm³", "Neighbours: Ru has 6 Sb (2 at 2.65 and 4 at 2.66 Å) and 2 Ru at 3.22 Å. Sb has 3 Ru (1 at 2.65 and 2 at 2.66 Å) and 3 Sb (1 at 2.89 and 2 at 3.22 Å).", "Formation energy: −0.280 eV per atom, from hcp Ru (space group P6_3/mmc) and rhombohedral Sb (space group R-3m).", "Magnetism: no moments survive from a start with parallel spins.", "Band gap (r²SCAN): 0.15 eV, indirect, from the zone-boundary point k = (0.5, 0.5, 0.5) to a point near k = (0, 0, 0.28). The least direct gap is 0.60 eV, at a point near k = (0, 0.3, 0.27). Here k is in the reciprocal axes of the conventional cell."]}, "run_times": {"this_calculation": ["VASP, r²SCAN single point, 3 runs (6 atoms): from 2.4 min (40 k-points, spin-polarised, light settings) to 2.9 min (192 k-points) on 4 vCPUs (AMD EPYC), summing to 7.6 min.", "The learned potential PET-OMat, finite-difference Hessian to precondition DFT's relaxation (6 atoms): 8 s on 4 vCPUs (AMD EPYC).", "VASP, r²SCAN relaxation (6 atoms, 72 k-points, 3 steps): 4.1 min on 4 vCPUs (AMD EPYC).", "VASP, r²SCAN single point with band energies (6 atoms, 160 k-points, bands at 193 k-points): 3.8 min on 16 vCPUs (AMD EPYC).", "Together these used 1.8 vCPU-hours."]}}